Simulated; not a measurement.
{"formula": "SrSn4Se8", "space_group": "R-3m", "property": "phonon spectrum", "method": {"name": "harmonic phonons by finite displacements in r²SCAN+rVV10", "program": "The DFT code for the forces and phonopy 4.13 for the interpolation, with our own scripts for the force constants and sums", "known_error": "In our tests on crystals that r²SCAN makes metals without moments, the entropy at 298 K was typically 2% from the measured one and at worst 13% too low (13 crystals), the highest optical frequency at Γ, without any longitudinal shift, typically 4% and at worst 14% (14), and the zone's boundary wasn't tested."}, "notes": ["The force constants are from frozen waves at 4 distinct wavevectors, on a superlattice that is at least 15 Å across. The softest waves were calculated again with more k-points.", "The electrons are smeared by 0.15 eV, which weakens any anomaly that comes from the Fermi surface.", "The sums over the modes are given whether or not the crystal survives to each temperature, and leave out anharmonicity, thermal expansion and the electrons' part.", "The k-points can move a metal's low modes far: in our tests a denser mesh raised one by half in one metal, and made a large imaginary one real in another.", "An instability that the Fermi surface causes between the calculated wavevectors could be missed, as could a weak one to a uniform strain.", "The Debye temperature is that of a Debye spectrum with the same mean frequency, and can lie far from the usual one, which rests on the sound waves.", "The dispersion's lines are in the reciprocal axes of the conventional cell, and run from Γ up to the wave that doubles the primitive cell. A point with * is interpolated, which is least sure for the lowest branches, and can make a real mode imaginary.", "Wavevectors q are in the reciprocal axes of the conventional cell.", "The values leave out spin–orbit coupling."], "values": {"has_imaginary_modes": false, "highest_frequency_cm-1": 242, "optical_frequencies_at_gamma_cm-1": [44, 47, 47, 62, 62, 62, 81, 81, 104, 104, 111, 111, 112, 112, 121, 121, 128, 132, 132, 132, 132, 134, 140, 147, 147, 154, 159, 159, 161, 161, 170, 179, 201, 201, 204, 230], "frequencies_at_zone_boundary_cm-1": {"q = (0, 1/2, 1)": [15, 36, 39, 41, 46, 58, 66, 67, 72, 81, 82, 86, 98, 100, 103, 108, 111, 112, 117, 117, 124, 130, 132, 132, 138, 142, 144, 152, 155, 156, 165, 168, 175, 177, 179, 180, 190, 193, 199], "q = (0, 0, 3/2)": [19, 19, 29, 60, 60, 62, 63, 72, 72, 77, 77, 98, 98, 107, 110, 110, 111, 114, 114, 122, 131, 131, 133, 134, 134, 135, 145, 145, 151, 151, 154, 160, 166, 168, 168, 199, 199, 204, 242], "q = (1/2, 0, 1/2)": [28, 40, 42, 44, 51, 52, 61, 69, 75, 85, 86, 89, 97, 99, 103, 106, 108, 113, 118, 121, 122, 124, 129, 132, 139, 140, 141, 144, 147, 163, 170, 170, 171, 176, 178, 182, 189, 200, 204]}, "dispersion_cm-1": {"(ζ, 0, 0)": {"ζ = 0": [0, 0, 0, 44, 47, 47, 62, 62, 62, 81, 81, 104, 104, 111, 111, 112, 112, 121, 121, 128, 132, 132, 132, 132, 134, 140, 147, 147, 154, 159, 159, 161, 161, 170, 179, 201, 201, 204, 230], "ζ = 3/4*": [24, 27, 36, 48, 56, 56, 61, 69, 72, 80, 85, 95, 98, 100, 109, 113, 113, 115, 116, 119, 125, 126, 129, 132, 135, 140, 143, 148, 150, 153, 156, 166, 169, 172, 180, 191, 193, 202, 224], "ζ = 3/2": [15, 36, 39, 41, 46, 58, 66, 67, 72, 81, 82, 86, 98, 100, 103, 108, 111, 112, 117, 117, 124, 130, 132, 132, 138, 142, 144, 152, 155, 156, 165, 168, 175, 177, 179, 180, 190, 193, 199]}, "(ζ, ζ, 0)": {"ζ = 0": [0, 0, 0, 44, 47, 47, 62, 62, 62, 81, 81, 104, 104, 111, 111, 112, 112, 121, 121, 128, 132, 132, 132, 132, 134, 140, 147, 147, 154, 159, 159, 161, 161, 170, 179, 201, 201, 204, 230], "ζ = 1/3*": [30, 34, 37, 46, 55, 58, 59, 61, 71, 81, 90, 93, 96, 101, 103, 105, 107, 114, 119, 122, 123, 125, 127, 134, 135, 138, 145, 146, 149, 166, 170, 172, 173, 174, 181, 186, 186, 190, 196], "ζ = 1/2": [15, 36, 39, 41, 46, 58, 66, 67, 72, 81, 82, 86, 98, 100, 103, 108, 111, 112, 117, 117, 124, 130, 132, 132, 138, 142, 144, 152, 155, 156, 165, 168, 175, 177, 179, 180, 190, 193, 199]}, "(0, 0, ζ)": {"ζ = 0": [0, 0, 0, 44, 47, 47, 62, 62, 62, 81, 81, 104, 104, 111, 111, 112, 112, 121, 121, 128, 132, 132, 132, 132, 134, 140, 147, 147, 154, 159, 159, 161, 161, 170, 179, 201, 201, 204, 230], "ζ = 3/4*": [15, 15, 23, 51, 55, 55, 62, 64, 64, 80, 80, 101, 101, 110, 111, 111, 111, 118, 118, 125, 131, 131, 133, 133, 133, 138, 147, 147, 153, 153, 154, 165, 166, 166, 171, 200, 200, 204, 236], "ζ = 3/2": [19, 19, 29, 60, 60, 62, 63, 72, 72, 77, 77, 98, 98, 107, 110, 110, 111, 114, 114, 122, 131, 131, 133, 134, 134, 135, 145, 145, 151, 151, 154, 160, 166, 168, 168, 199, 199, 204, 242]}}, "density_of_states": {"bin_width_cm-1": 20, "percent_of_modes": [1, 6, 10, 7, 10, 16, 15, 12, 11, 9, 2, 1, 0]}, "mean_frequency_cm-1": 118, "mean_frequency_by_element_cm-1": {"Sr": 101, "Sn": 114, "Se": 122}, "debye_temperature_of_the_mean_frequency_K": 227, "widest_gap_cm-1": 0, "zero_point_energy_meV_per_atom": 22.0, "vibrational_free_energy_meV_per_atom": {"50 K": 21, "100 K": 14, "200 K": -13, "298 K": -51, "600 K": -213, "1000 K": -488}, "vibrational_entropy_J_per_K_mol_atoms": {"50 K": 7.0, "100 K": 17.8, "200 K": 32.8, "298 K": 42.3, "600 K": 59.5, "1000 K": 72.1}, "isochoric_heat_capacity_J_per_K_mol_atoms": {"50 K": 11.2, "100 K": 19.3, "200 K": 23.3, "298 K": 24.2, "600 K": 24.7, "1000 K": 24.9}, "isochoric_specific_heat_at_298_K_J_per_g_K": 0.263, "mean_on_site_force_constant_N_per_m": {"Sr": 63, "Sn": 113, "Se": 79}, "rms_displacement_along_one_axis_at_298_K_Å": {"Sr": 0.148, "Sn": 0.13, "Se": 0.133}, "rms_displacement_along_one_axis_at_0_K_Å": {"Sr": 0.05, "Sn": 0.042, "Se": 0.048}, "rms_displacement_by_axis_at_298_K_Å": {"Sr": {"c": 0.115, "perpendicular to c": 0.162}, "Sn": {"c": 0.165, "perpendicular to c": 0.107}, "Se": {"c": 0.146, "perpendicular to c": 0.127}}}, "structure": {"cell": {"a": 7.835, "c": 22.345}, "sites": [["Sr", "3a", 0, 0, 0], ["Sn", "3b", 0, 0, 0.5], ["Sn", "9d", 0.5, 0, 0.5], ["Se", "6c", 0, 0, 0.2368], ["Se", "18h", 0.164, 0.836, 0.0951]], "relaxed_in": "r²SCAN+rVV10", "starting_structure": "a calculated one from the Alexandria database"}, "ground_state": {"method": "r²SCAN+rVV10", "program": "dft", "energy_above_hull_meV_per_atom": 84, "magnetic_order": "none"}, "notes_on_the_results": {"notes": ["The zone's boundary is listed only where a wave doubles the cell. The softest mode there has 39% of its kinetic energy on Se, 35% on Sn and 26% on Sr. Sr moves furthest.", "The spectrum has no gap wider than 6 cm⁻¹."]}, "run_times": {"this_property": ["r²SCAN+rVV10 single point (13 atoms, 128 k-points): 20 s on 4 vCPUs (Intel Xeon).", "r²SCAN+rVV10 single point, 65 runs: from 19 s (13 atoms, 128 k-points) to 2.7 min (26 atoms, 200 k-points) on 16 vCPUs (AMD EPYC), summing to 80 min.", "phonopy, phonon spectrum and thermal properties from given force constants (13 atoms): 2 s on 4 vCPUs (Intel Xeon).", "phonopy, phonon density of states from given force constants (13 atoms): 2 s on 4 vCPUs (Intel Xeon).", "phonopy, phonon dispersion from given force constants (13 atoms): 2 s on 4 vCPUs (Intel Xeon).", "Together these used 21 vCPU-hours."]}}